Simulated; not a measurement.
{"formula": "C8H6BrCl3O", "space_group": "P-1", "property": "electric field gradients and quadrupole couplings", "method": {"name": "r²SCAN+rVV10", "program": "dft", "known_error": "In our tests on 74 crystals, 83 quadrupole couplings of various elements lay typically 10% from the measured ones, and within 25% four times in five, though small ones can be far off."}, "notes": ["The gradients are for atoms at rest. Vzz is the tensor's principal value of largest size. A coupling is the size of eQVzz/h, for the isotope's tabulated quadrupole moment Q (Stone, IAEA, INDC(NDS)-0833, 2021). A site's number counts its element's sites in the structure's order.", "Our tests had no ²H. Where water or a CH₃, NH₃ or NH₄ group turns, a measured coupling is an average, and can be far smaller.", "The remaining notes are on the crystal's structure and ground state.", "In a crystal of molecules, the gap in r²SCAN+rVV10 was typically 35 to 45% narrower than by G₀W₀ in our tests."], "caution": "Some of these results are doubtful; see the notes after them.", "values": {"sites": {"C1": {"Vzz_1e21_V_per_m2": -2.21, "asymmetry": 0.87}, "C2": {"Vzz_1e21_V_per_m2": -3.05, "asymmetry": 0.83}, "C3": {"Vzz_1e21_V_per_m2": 4.75, "asymmetry": 0.35}, "C4": {"Vzz_1e21_V_per_m2": -3.01, "asymmetry": 0.79}, "C5": {"Vzz_1e21_V_per_m2": 1.96, "asymmetry": 0.34}, "C6": {"Vzz_1e21_V_per_m2": 4.68, "asymmetry": 0.18}, "C7": {"Vzz_1e21_V_per_m2": 1.93, "asymmetry": 0.33}, "C8": {"Vzz_1e21_V_per_m2": -3.3, "asymmetry": 0.79}, "H1": {"Vzz_1e21_V_per_m2": 2.79, "asymmetry": 0.04, "isotope": "2H", "quadrupole_coupling_size_MHz": 0.193, "highest_NQR_line_MHz": 0.147}, "H2": {"Vzz_1e21_V_per_m2": 2.7, "asymmetry": 0.09, "isotope": "2H", "quadrupole_coupling_size_MHz": 0.187, "highest_NQR_line_MHz": 0.144}, "H3": {"Vzz_1e21_V_per_m2": 2.86, "asymmetry": 0.08, "isotope": "2H", "quadrupole_coupling_size_MHz": 0.198, "highest_NQR_line_MHz": 0.152}, "H4": {"Vzz_1e21_V_per_m2": 2.65, "asymmetry": 0.09, "isotope": "2H", "quadrupole_coupling_size_MHz": 0.183, "highest_NQR_line_MHz": 0.141}, "H5": {"Vzz_1e21_V_per_m2": 2.85, "asymmetry": 0.08, "isotope": "2H", "quadrupole_coupling_size_MHz": 0.197, "highest_NQR_line_MHz": 0.152}, "H6": {"Vzz_1e21_V_per_m2": 2.73, "asymmetry": 0.05, "isotope": "2H", "quadrupole_coupling_size_MHz": 0.189, "highest_NQR_line_MHz": 0.144}, "O": {"Vzz_1e21_V_per_m2": -19.2, "asymmetry": 0.94, "isotope": "17O", "quadrupole_coupling_size_MHz": 11.9, "highest_NQR_line_MHz": 3.17}, "Br": {"Vzz_1e21_V_per_m2": 73.0, "asymmetry": 0.06, "isotope": "79Br", "quadrupole_coupling_size_MHz": 545, "highest_NQR_line_MHz": 272}, "Cl1": {"Vzz_1e21_V_per_m2": 36.7, "asymmetry": 0.14, "Vzz_axis": "towards a neighbouring C", "isotope": "35Cl", "quadrupole_coupling_size_MHz": 72.5, "highest_NQR_line_MHz": 36.3}, "Cl2": {"Vzz_1e21_V_per_m2": 36.3, "asymmetry": 0.14, "Vzz_axis": "towards a neighbouring C", "isotope": "35Cl", "quadrupole_coupling_size_MHz": 71.7, "highest_NQR_line_MHz": 36.0}, "Cl3": {"Vzz_1e21_V_per_m2": 35.5, "asymmetry": 0.08, "Vzz_axis": "towards a neighbouring C", "isotope": "35Cl", "quadrupole_coupling_size_MHz": 70.1, "highest_NQR_line_MHz": 35.1}}}, "structure": {"cell": {"a": 3.891, "b": 8.457, "c": 14.895, "alpha": 90.47, "beta": 94.37, "gamma": 92.71}, "sites": [["C", "2i", 0.014, 0.3037, 0.258], ["C", "2i", -0.0111, 0.8462, 0.703], ["C", "2i", 0.0695, 0.6457, 0.8997], ["C", "2i", 0.1078, 0.5719, 0.6926], ["C", "2i", 0.1062, 0.8729, 0.6185], ["C", "2i", 0.2086, 0.8031, 0.9391], ["C", "2i", 0.2253, 0.5949, 0.6077], ["C", "2i", 0.2221, 0.7458, 0.572], ["H", "2i", 0.0039, 0.8811, 0.9524], ["H", "2i", 0.0915, 0.4165, 0.0539], ["H", "2i", 0.1054, 0.9902, 0.5901], ["H", "2i", 0.2774, 0.5711, 0.8831], ["H", "2i", 0.3145, 0.496, 0.5708], ["H", "2i", 0.396, 0.8622, 0.8986], ["O", "2i", 0.1594, 0.328, 0.1791], ["Br", "2i", 0.45, 0.7638, 0.0569], ["Cl", "2i", 0.0995, 0.3839, 0.7364], ["Cl", "2i", 0.1591, 0.9978, 0.2379], ["Cl", "2i", 0.36, 0.7752, 0.465]], "relaxed_in": "r²SCAN+rVV10", "starting_structure": "a measured one from the Crystallography Open Database"}, "ground_state": {"method": "r²SCAN+rVV10", "program": "dft", "energy_above_hull_meV_per_atom": 247, "magnetic_order": "none"}, "notes_on_the_results": {"notes": ["By Löwdin's projections, Cl1's p orbital along the axis of Vzz holds 1.25 electrons, and the two across it 1.93 each on average; Cl2's p orbital along the axis of Vzz holds 1.26 electrons, and the two across it 1.93 each on average; Cl3's p orbital along the axis of Vzz holds 1.27 electrons, and the two across it 1.93 each on average. These counts move charge from anions to cations, so they compare only between sites with like neighbours, and to about 0.03 electron. In our tests such counts followed large changes of a gradient, but not always those of about 10%.", "Where the asymmetry is near 1, Vzz's sign and axis say little.", "The remaining notes are on the crystal's structure and ground state.", "Its volume ends 8% smaller than in the measured structure from which it began. The calculation leaves out thermal and zero-point expansion."]}, "run_times": {"this_property": ["r²SCAN+rVV10 single point with electric field gradients (38 atoms, 84 k-points): 18 s on 16 vCPUs (AMD EPYC).", "r²SCAN+rVV10 single point (38 atoms, 84 k-points): 24 s on 16 vCPUs (AMD EPYC).", "Together these used 11 vCPU-minutes."]}}